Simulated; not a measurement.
{"formula": "V3AuN", "space_group": "Pm-3m", "property": "magnetic ordering temperature, exchange couplings and magnons", "method": {"name": "r²SCAN linear response, with a classical Monte Carlo", "program": "The DFT code and UppASD 6.0.2"}, "notes": ["The spins are turned slightly, with all the electrons free to relax, and the energy is mapped on E = −Σ J e·e over pairs of unit vectors, so a positive J favours parallel spins.", "The model leaves out anisotropy, which can hold a collinear order against a small gain.", "The Curie–Weiss temperature is much rougher than an ordering temperature, and can have the wrong sign where couplings compete.", "A coupling's neighbours are the number of such pairs that an atom of its first site has, on average.", "The values leave out spin–orbit coupling.", "The remaining notes are on the crystal's structure and ground state.", "r²SCAN can give a metal moments that are too large, or that the real one lacks, and can choose the wrong order."], "caution": "Some of these results are doubtful; see the notes after them.", "structure": {"cell": {"a": 3.994}, "sites": [["V", "3c", 0, 0.5, 0.5], ["Au", "1a", 0, 0, 0], ["N", "1b", 0.5, 0.5, 0.5]], "relaxed_in": "r²SCAN", "starting_structure": "a calculated one from the Alexandria database"}, "values": {"neel_temperature_K": null, "mean_field_temperature_K": null, "curie_weiss_temperature_K": -265, "model_keeps_the_order": false, "magnon_bandwidth_meV": null, "mean_spins_with_what_they_induce_μB": {"V": 1.47}, "chief_couplings": [{"pair": "V–V", "distance_Å": 2.82, "neighbours": 4, "spins": "opposed", "J_meV": -22.4}, {"pair": "V–V", "distance_Å": 2.82, "neighbours": 4, "spins": "parallel", "J_meV": 7.4}, {"pair": "V–V", "distance_Å": 3.99, "neighbours": 2, "spins": "opposed", "J_meV": -29.6}, {"pair": "V–V", "distance_Å": 3.99, "neighbours": 4, "spins": "opposed", "J_meV": 14.0}, {"pair": "V–V", "distance_Å": 4.89, "neighbours": 8, "spins": "parallel", "J_meV": -2.2}, {"pair": "V–V", "distance_Å": 4.89, "neighbours": 8, "spins": "opposed", "J_meV": -0.3}, {"pair": "V–V", "distance_Å": 5.65, "neighbours": 4, "spins": "parallel", "J_meV": -3.1}, {"pair": "V–V", "distance_Å": 5.65, "neighbours": 8, "spins": "parallel", "J_meV": 1.4}, {"pair": "V–V", "distance_Å": 6.32, "neighbours": 8, "spins": "opposed", "J_meV": 0.9}, {"pair": "V–V", "distance_Å": 6.32, "neighbours": 8, "spins": "parallel", "J_meV": 0.2}, {"pair": "V–V", "distance_Å": 7.47, "neighbours": 32, "spins": "half opposed", "J_meV": {"from": 0.02, "to": 0.41}}]}, "ground_state": {"method": "r²SCAN", "program": "dft", "energy_above_hull_meV_per_atom": 0, "magnetic_order": "antiferromagnetic"}, "notes_on_the_results": {"notes": ["In this calculation it is a metal.", "All of one atom's couplings add up to: V +110 meV. In such a sum each counts as positive where it favours this order. The model fades them out between 12 and 24 Å, and each sum is of the faded ones, though the chief couplings are given whole. Pairs that the crystal's symmetry relates have different couplings in this order, which no Heisenberg model on a rigid lattice would give. One cause may be that the order strains the cell, so that the pairs' lengths differ from those listed by up to 0.08 Å. The couplings are therefore averaged, and then add up to: V +5.44 meV. In the model, parallel spins lie 37 meV per spin above this order, with the structure held.", "Cooled in UppASD, the model ends in a spiral or canted state, 67 meV per spin below this order. That gain is 96.1% of the cooled state's energy. In that state the V–V pairs at 2.82 Å that are opposed in this order have a mean cosine of 0.00, and the V–V pairs at 3.99 Å that are opposed in this order have a mean cosine of +0.33. That is for the averaged couplings. With those that were calculated, a small turn lowers this order's energy markedly, so a canted state or another order may lie lower.", "In a classical Monte Carlo (UppASD) the cooled state orders at 412 K, against 541 K in mean field. Since that state isn't the collinear order that was calculated, neither of its temperatures is given as a value. Couplings from small turns may not hold so far from the calculated order, so they suggest only that turning some spins would lower it.", "The response is on a k-mesh of 729 points, with a smearing of 0.1 eV.", "A metal's distant couplings converge slowly. In our test on 142 metals of up to 16 atoms, by the force theorem, a k-mesh 1.5 times as fine, with the couplings faded out by 36 Å, changed the mean-field temperature by a median 1%. It changed those stiffnesses and magnon speeds that we would give as values by a median 3%, and one in ten by over 14%, and it reversed the order's stability against small turns in 9 of the metals.", "The remaining notes are on the crystal's structure and ground state.", "In its magnetic order, a distortion strains the crystal by up to 1.4%, which is averaged out in the structure that is given."]}, "run_times": {"this_property": ["r²SCAN single point (10 atoms, 5×5×5 k-mesh, spin-polarised, light settings): 15 s on 4 vCPUs (AMD EPYC).", "r²SCAN single point with exchange couplings (10 atoms, 9×9×9 k-mesh, spin-polarised): 8.6 min on 8 vCPUs (Intel Xeon).", "UppASD, classical Heisenberg Monte Carlo temperature scan with the model's ground state (6 spins and 8,136 couplings per cell, supercells of some thousands of spins): 13 min on 4 vCPUs (Intel Xeon).", "Together these used 2.0 vCPU-hours."]}}